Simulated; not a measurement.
{"step": "SiCl4* → SiCl3* + Cl*", "covered_by": "Br*, 12 in the cell, or 8.8 a nm²", "face": "C54-TiSi₂(111)", "about": "Part of a network of reactions for the thermal atomic layer deposition of TiSi2 on itself. The slab was cut from the crystal at rev-vdW-DF2's lattice (a = 4.805, b = 8.267, c = 8.541 Å), and is 6.9 Å thick, with its lowest 42% of atoms held and Si outermost. In rev-vdW-DF2 it had the lowest surface energy of 26 endings of 9 low-index faces that aren't polar, each in its smallest cell, at chemical potentials midway between those of the film's equilibria with its two neighbouring solids. In rev-vdW-DF2's tests of this slab with Cl, CO and an adatom, a finer k-mesh than the energies' moved an energy of adsorption by up to 0.01 eV (1.1%), a wider cell (where the site was the same) by 0.006 eV (0.5%), and more held layers by 0.04 eV (3.5%), where the percentages are of those energies' mean size. The film is taken to be this form of the crystal, though it may grow in another, or be amorphous.", "method": "Plane-wave PAW DFT in our DFT code. rev-vdW-DF2 made the structures and vibrations, from starts that learned potentials proposed, and r²SCAN+rVV10, optB88-vdW and RPBE are single points on those structures. optB88-vdW is close kin to rev-vdW-DF2, so their agreement shows little. RPBE has no dispersion, so it binds large fragments too weakly, to the slab and to each other. A star marks what is adsorbed. Energies are electronic, with no zero-point energy unless they say so. PET-MAD ran with D3 dispersion. The slab is Ti24Si48, with its lowest 30 atoms held, in a cell of 1.36 nm² by 27.5 Å, with a dipole correction. Its k-mesh is 2×2 shifted for structures and 3×3 for energies, which are extrapolated from a Gaussian smearing of 0.2 eV. Each energy had a search for lower electronic states. rev-vdW-DF2's also tested for a magnet, and the other methods have spin only where it found one. In a bond or a structure the slab's atoms are marked (s) and the layer's (l), and z is from the slab's highest atom under the layer alone. Atoms count as bonded within 1.22 times the sum of their covalent radii plus 0.1 Å, and hollows of different stacking aren't told apart. Wavenumbers are with the slab held still, so by the reduced mass the stretch of a bond to one of its atoms is too low, by up to about half where that atom is much the lighter. The layer is held still too, so the stretch of a heavy atom's bond to one of its light atoms can be several times too low. The layer's copies are spectators, and whatever the equation names is added to them. Every structure has that same count, which stay whole on the slab but are arranged anew, and its energy is taken against the layer alone, as its own search arranged it, which needn't be the lowest way. What is added can squeeze the spectators into the rest of a small cell, which can cost more than on a wide face at this coverage. Only a metal atom that is added, bare or in a complex, may bond to spectators, and not if one of its ligands is their like. Any other bond to one counts as another species, and so as another step. Whether such a layer would form, or last at a process's temperature, isn't tested here. Each reactant and product is at its lowest found, in a cell of its own with the whole layer. But SiCl4* was sought by landing the free molecule, so a lower form may lie behind a barrier. A path may pass through such a form, and the values still count from the given one.", "the_layer_alone_in_rev-vdW-DF2": {"copies_by_their_bonds": {"Br to 1 Si and 1 Ti": 5, "Br to 1 Si": 4, "Br to 1 Si and 2 Ti": 2, "Br to 2 Si and 1 Ti": 1}, "it_rebuilds_the_face": "It moves atoms of the slab by up to about 1.8 Å."}, "search": "The learned potential PET-MAD began 36 scans and 80 guesses with the bonds half made, tried tops in 112 further arrangements of the spectators, and refined the lowest.", "known_errors": ["Against 15 barriers of small molecules on Ru, Rh, Ir and NiAl, derived from measurements (three are those of functionals that match molecular beams, one of them RPBE), the mean absolute error was 0.41 eV (46% of the mean size) in rev-vdW-DF2, 0.50 (55%) in r²SCAN+rVV10, 0.35 (39%) in optB88-vdW and 0.16 (18%) in RPBE. On average rev-vdW-DF2 put the 7 from the gas 0.56 eV (77%) too low, the 5 splittings on the surface 0.29 eV (31%) too low and the 3 recombinations 0.28 eV (22%) too high. In rev-vdW-DF2, 29 differences between them of over 0.2 eV (0.87 on average) were 58% off, and 86% had the right sign. So rev-vdW-DF2 missed our pass mark (0.2 eV and 25%, with differences under 50% off and 85% right in sign). RPBE met it. Trends between faces are barely tested. No measured case had a halogen, a precursor or a large ligand, or was on Mo or a silicide.", "That check is of clean faces. Among spectators only two values were checked, water's binding among O on Ru and CO's barrier to burning among O on Rh (with 0.44 of a layer, against the measured 0.5), and the mean absolute error was 0.18 eV (20% of the mean size) in rev-vdW-DF2, 0.33 (37%) in r²SCAN+rVV10, 0.18 (21%) in optB88-vdW and 0.27 (30%) in RPBE. These are too few for a pass.", "A lower arrangement may exist. A fragment that is no step's reactant has seldom had such a start.", "Of 161 random states and tops on covered faces, a search twice as long from another seed found one lower by over 0.1 eV for 29 (18%), by 1.12 eV at most, and only a higher one for 25. It found one for 1 of the 2 that had none.", "In 14 random cases with no spin in the narrower cells, VASP's r²SCAN+rVV10 gave the saddles' heights over their two ends within 0.008 eV of this program's on average (1.0% of their mean size), and 0.04 eV at worst."], "outcome": "Its barrier is unknown, which doesn't show that the step is slow. DFT converged no saddle on the lowest proposed path, and gave no sound estimate of its top.", "doubts": ["Some of these results are doubtful; see the notes after them."], "notes_on_the_results": {"doubts": ["SiCl4*, with the layer, moves an atom of the slab by about 1.74 Å, so it doesn't simply lie on the face as that was cut.", "Cl*, with the layer, moves an atom of the slab by about 2.21 Å, so it doesn't simply lie on the face as that was cut.", "In rev-vdW-DF2 1 of 5 starts of Cl* didn't stay as they were. The lowest of those moved an atom of the surface by 2.5 Å, 0.12 eV below the given state, which may be short-lived."]}, "run_times": ["a search for a fragment's layers with the learned potential PET-MAD (96 atoms): 2,700 s on 16 vCPUs (AMD EPYC).", "anneals by molecular dynamics, and relaxations with a learned potential, and not DFT (84 atoms): 110 s on one shared H100.", "relaxations with a learned potential, and not DFT (84 atoms): 3 s on one shared H100.", "rev-vdW-DF2 relaxation of a slab in our DFT code, 4 runs (84 atoms): 79 to 117 s each on 16 vCPUs (AMD EPYC).", "rev-vdW-DF2 single point on a slab in our DFT code, with a search for lower electronic states, 3 runs (84 atoms): 42 to 469 s each on 16 vCPUs (AMD EPYC, Intel Xeon).", "a search for a fragment's poses with the learned potential PET-MAD (77 atoms): 697 s on 16 vCPUs (AMD EPYC).", "a search for a step's saddles with the learned potential PET-MAD, 2 runs (77 to 89 atoms): 1,128 to 6,483 s each on 16 vCPUs (AMD EPYC, Intel Xeon).", "a search for a fragment's poses among spectators with the learned potential PET-MAD (89 atoms): 596 s on 16 vCPUs (AMD EPYC).", "rev-vdW-DF2 search for a saddle and its ends in our DFT code, with the learned potential PET-MAD choosing the steps, 2 runs (89 atoms): 3,066 to 12,261 s each on 16 vCPUs (AMD EPYC, Intel Xeon).", "r²SCAN+rVV10 single point on a slab in our DFT code, with a search for lower electronic states (84 atoms): 465 s on 16 vCPUs (Intel Xeon).", "optB88-vdW single point on a slab in our DFT code, with a search for lower electronic states (84 atoms): 57 s on 16 vCPUs (Intel Xeon).", "RPBE single point on a slab in our DFT code, with a search for lower electronic states (84 atoms): 35 s on 16 vCPUs (AMD EPYC).", "rev-vdW-DF2 relaxation of a held top in our DFT code, with the learned potential PET-MAD choosing the steps, 2 runs (89 atoms): 104 to 369 s each on 16 vCPUs (AMD EPYC, Intel Xeon)."]}